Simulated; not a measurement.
{"formula": "Ba2SrAl2P4", "space_group": "C2/m", "property": "a calculation that gave no result", "of": {"calculation": "a search for hops corrected by DFT", "settings": {"ion": "P", "by": "vacancy", "directions": 1}}, "method": {"name": "a search for hops corrected by DFT, for the crystal as relaxed in r²SCAN+rVV10", "program": "UPET 0.3.1, and the DFT code"}, "caution": "The crystal's structure or ground state is in some doubt; see the notes after the results.", "structure": {"cell": {"a": 15.961, "b": 4.06, "c": 7.732, "beta": 111.05}, "sites": [["Ba", "4i", 0.1235, 0, 0.5438], ["Sr", "2a", 0, 0, 0], ["Al", "4i", 0.3275, 0, 0.0269], ["P", "4i", 0.2125, 0, 0.1707], ["P", "4i", 0.4684, 0, 0.2558]], "relaxed_in": "r²SCAN+rVV10", "starting_structure": "a calculated one from the Alexandria database"}, "ground_state": {"method": "r²SCAN+rVV10", "program": "dft", "energy_above_hull_meV_per_atom": 30, "magnetic_order": "none"}, "notes_on_the_results": {"notes": ["No barrier is given for P by vacancies, since DFT didn't settle the saddle in 10 steps from the learned potential's structure. The search ran in the learned potential PET-MAD, in a supercell of 54 atoms that repeats every 10.8 Å, with the crystal's lattice held. The vacancy is made by removing P³⁻, against a uniform background charge. A real vacancy may take a lower charge than that. As the potential relaxes it in this supercell, without DFT, the vacancy is lowest at P2. It is 1.00 eV higher at P1. Energies are counted from the vacancy's lowest form, and the potential's values, in the same supercell, are in brackets. Those values and all of the potential's other figures below come from structures that the potential relaxed and DFT didn't. The vacancy's hop calculated in r²SCAN+rVV10 is one from P2 to P2, of 4.06 Å along b, with its saddle at 1.07 eV (2.47). DFT's steps broke off before they had settled the saddle at 1.07 eV, so that energy is only the last step's, and is no result. The potential's own energies, on structures that it relaxed and DFT didn't, give 2.47 eV in this supercell. Taken as they stand, DFT's give a path along b at 1.07 eV. That figure comes from a run that broke down, so it is no result. The potential's own figures are also in doubt, since the top of a hop that may decide the barrier changes from 2.47 to 1.58 eV between supercells of 54 and 324 atoms. Within one search, any second potential only recalculates the energies, with no atom moved, and its figures aren't given here.", "The remaining notes are on the crystal's structure and ground state.", "At its size, the gap in r²SCAN+rVV10 is typically 20 to 40% too narrow, by our tests, and can be under half the real one."]}, "run_times": {"this_calculation": ["The learned potential PET-MAD, relaxations and nudged elastic bands for a vacancy's hops, then single points of the smaller cell in PET-OMat (53 atoms, at least 9 paths, minima and saddles relaxed again with 323 atoms): 13 min on 16 vCPUs (Intel Xeon).", "The learned potential PET-MAD, finite-difference Hessian to precondition DFT's steps, 2 runs (53 atoms): 55 to 56 s each on 4 vCPUs (AMD EPYC).", "r²SCAN+rVV10 single point, 17 runs (53 atoms, 4 k-points, charged cell): 10 to 24 s each on 16 vCPUs (Intel Xeon), summing to 4.6 min.", "Together these used 4.8 vCPU-hours."]}}